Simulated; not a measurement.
{"formula": "Sr5Ca2Sn3N2", "space_group": "Cmmm", "property": "band gap", "method": {"name": "HSE06, without phonons or spin–orbit coupling, but for the values that name the coupling", "program": "dft", "known_error": "In our tests HSE06 closed several narrow gaps, of up to 0.3 eV, and an optical one of 0.75 eV. A zero can also be false where the real crystal has a lower symmetry."}, "notes": ["The calculation keeps the crystal's symmetry, so it could miss a gap that needs orbitals or charges to order, or atoms to pair."], "structure": {"cell": {"a": 5.161, "b": 24.661, "c": 5.222}, "sites": [["Sr", "2a", 0, 0, 0], ["Sr", "4i", 0, 0.3985, 0], ["Sr", "4j", 0, 0.1014, 0.5], ["Ca", "4i", 0, 0.201, 0], ["Sn", "2c", 0.5, 0, 0.5], ["Sn", "4j", 0, 0.2877, 0.5], ["N", "4i", 0, 0.1102, 0]], "relaxed_in": "r²SCAN", "starting_structure": "a calculated one from the Open Quantum Materials Database"}, "values": {"band_gap_eV": 0.0, "band_gap_with_spin_orbit_eV": 0.0}, "ground_state": {"method": "r²SCAN", "program": "dft", "energy_above_hull_meV_per_atom": 14, "band_gap_eV": 0.0, "band_gap_with_spin_orbit_eV": 0.0, "magnetic_order": "none"}, "notes_on_the_results": {"notes": ["The valence and conduction bands overlap, by at least 0.65 eV.", "When HSE06 is made self-consistent with spin–orbit coupling, any gap is still under 0.05 eV.", "The remaining notes are on the crystal's structure and ground state.", "Another structure of this formula, one from OQMD in space group Cmmm too but with its atoms arranged differently, lies 9 meV per atom below the crystal."]}, "run_times": {"this_property": ["HSE06 single point with band energies (12 atoms, 60 k-points, bands at 8 k-points): 28 s on 16 vCPUs (AMD EPYC).", "HSE06+SOC single point with band energies (12 atoms, 60 k-points, bands at 4 k-points): 4.8 min on 32 vCPUs (Intel Xeon).", "Together these used 2.7 vCPU-hours."]}}